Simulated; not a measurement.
{"material": "amorphous SiO₂/largely crystalline HfO₂ with an oxide layer of 50% Ge and 50% Zr", "family": "dipole layers between amorphous silica and largely crystalline hafnia", "design": {"dopant": "Ge", "codopant": "Zr", "share": 50}, "added_cations_1e14_per_cm2": {"Ge": 3.63, "Zr": 3.63}, "method": "Learned potentials made this structure. NEP89 quenched the two films, and PET-MAD relaxed them, and then, with every mass set to 25 u, melted the middle of the stack at 5000 K, held it at 3200 K for 4.5 ps, cooled it to 1400 K in 9 ps and then to 100 K, and relaxed it. r²SCAN at 500 eV (PAW, Γ point, dipole correction) then relaxed it for up to 12 steps, towards 0.12 eV/Å. Atoms tagged 0 stayed where the potentials put them, and those tagged 2 moved as one body. The undoped stacks' and crystalline oxides' values were calculated beforehand in the DFT code, with the same PAW files. A threshold shift is the vacuum step of a blank, which is the same stack with a layer of HfO₂, less this stack's.", "check_against_measurements": "This method missed its check: for six elements, differences between mean shifts were 0.32 V off, where 0.25 was allowed and predicting no change gives 0.44. That supports a large change's direction, and not its size. The other quantities are unchecked. No measured shift was compared for Ge. No measured shift was compared for Zr.", "limits": "There is no silicon channel, gate metal or fixed charge, and the layer was put at the interface by hand. The potentials have no explicit long-range electrostatics. PET-MAD's energies favour large dipoles more than r²SCAN's do, so it probably exaggerates differences between layers. The slab's free faces can set its gap. The melt's height is fixed by an assumed volume for each oxide, which the added thickness mostly repeats.", "note": "This is one small glass. Its step scatters from glass to glass by 0.6 to 1.2 V, depending on the layer, so only the mean of many is a prediction. A state's shares are as the DFT code divides it among the atoms, and another division would give other shares.", "zero_of_the_shifts": "The blank only adds HfO₂ to HfO₂, which should shift nothing, yet its vacuum step lies 0.26 ± 0.05 V from that of the stack with no layer, for an unknown cause. So the zero of these shifts is unsure by about that much, and those from the blank were mostly more negative than the measured ones. This layer's mean shift is negative from the blank and positive from the stack with no layer, so the calculation doesn't show which way it moves a threshold.", "threshold_shift_of_all_cells_V": {"mean": -0.046, "standard_error": 0.062, "cells": 127, "mean_from_the_stack_with_no_layer": 0.218}, "r2SCAN": {"vacuum_step_hafnia_less_silica_eV": -1.363, "slab_gap_eV": 4.101, "highest_filled_state_shares": {"Si": 0.0, "O": 0.95, "Hf": 0.05, "Ge": 0.0, "Zr": 0.0}, "lowest_empty_state_shares": {"Si": 0.01, "O": 0.38, "Hf": 0.32, "Ge": 0.03, "Zr": 0.26}, "threshold_shift_V": 0.742, "largest_force_left_eV_per_angstrom": 0.113, "dopants": {"Ge": {"effective_coordination_number": 4.19, "oxygen_bond_angstrom": 1.785, "share_of_its_oxygens_on_Si": 0.31, "share_of_its_oxygens_on_Hf": 0.62}, "Zr": {"effective_coordination_number": 5.13, "oxygen_bond_angstrom": 2.071, "share_of_its_oxygens_on_Si": 0.21, "share_of_its_oxygens_on_Hf": 0.84}}, "Si_O_Si_bridges": 41, "oxygens_on_one_Si": 14, "O_O_bonds": 0}, "structure_from_the_learned_potentials": {"cell_angstrom": [10.5, 10.5, 30.0], "elements": "Si O O Si Si O O O O Si O O O Si O Si O Si O O O O Si O Si Si Si Si O O Si O O O Si Si Si Si O O O O Si O O O Si O O O O O O O O Si O O O O O O O O O Si O Si O Si O Si O O O Hf O O Hf O Hf Hf Hf O O Hf Hf O Hf O O O Hf O Hf O O O O O Hf Hf O O Hf O Hf O O O O O O Hf Hf O O Hf O O O O O Hf O Hf O O O Hf O Hf O O O Hf Hf O O Hf O O O O Ge O O Ge Zr Zr O Ge O O O O O O O O O O O Ge O Zr O Zr", "tags": "011110101110101011011100011100110011010010000101001111111101111000100001212211212121211222211211112122212211112111122122121122222212211212112121111111111111111111111111", "positions_angstrom": [[6.169, 8.598, 8.868], [1.086, 9.956, 11.7], [9.729, 3.161, 10.112], [10.006, 9.897, 11.29], [6.918, 6.625, 12.216], [3.147, 6.063, 7.109], [3.349, 5.495, 11.291], [7.966, 6.501, 6.366], [5.409, 8.348, 10.278], [7.623, 10.477, 13.132], [0.907, 0.714, 14.02], [3.481, 0.656, 8.529], [4.396, 5.152, 13.779], [1.668, 5.991, 7.799], [6.357, 10.148, 12.16], [1.436, 3.488, 6.5], [3.712, 9.219, 12.063], [2.143, 8.858, 12.353], [7.749, 8.847, 9.06], [1.961, 2.936, 14.378], [4.964, 1.145, 10.549], [1.74, 7.433, 11.734], [9.06, 3.06, 6.846], [9.16, 4.525, 7.49], [2.323, 1.757, 8.717], [10.391, 3.693, 11.505], [4.559, 4.888, 12.185], [1.913, 6.12, 10.847], [2.502, 4.258, 5.487], [5.231, 5.897, 5.709], [8.692, 7.763, 9.81], [9.299, 3.812, 12.709], [0.892, 1.212, 9.238], [1.892, 6.64, 9.279], [5.287, 8.948, 11.797], [1.712, 1.83, 13.185], [6.396, 6.218, 6.853], [6.778, 9.069, 15.862], [6.425, 4.864, 7.79], [9.197, 1.808, 7.879], [7.306, 9.905, 14.605], [5.918, 7.503, 7.709], [6.14, 3.351, 7.213], [2.119, 2.193, 7.164], [5.834, 2.175, 8.283], [2.918, 2.675, 9.956], [3.899, 4.96, 6.136], [5.187, 8.803, 15.768], [10.445, 3.09, 5.905], [4.702, 3.563, 6.464], [1.891, 8.732, 13.94], [3.066, 1.376, 12.425], [0.705, 5.064, 11.178], [0.87, 2.515, 12.002], [5.846, 7.744, 12.724], [3.849, 2.12, 11.207], [4.613, 3.317, 11.919], [9.318, 0.588, 10.401], [7.493, 2.953, 6.331], [1.38, 4.03, 16.762], [7.863, 7.023, 10.971], [9.94, 8.527, 10.444], [9.699, 10.083, 16.64], [9.209, 6.753, 8.697], [0.376, 6.528, 6.879], [5.028, 0.92, 8.947], [9.017, 9.797, 12.6], [9.854, 1.72, 9.362], [5.696, 10.062, 8.447], [9.309, 6.097, 7.249], [1.32, 4.409, 7.86], [4.744, 2.848, 17.585], [7.376, 10.187, 22.695], [2.308, 6.351, 20.568], [2.122, 2.451, 24.461], [5.626, 3.823, 22.986], [5.766, 6.513, 20.419], [8.634, 3.146, 18.18], [3.878, 6.406, 24.088], [0.272, 8.847, 18.762], [2.126, 3.821, 22.988], [9.208, 8.222, 17.428], [9.125, 9.073, 22.988], [7.772, 7.453, 18.728], [5.629, 5.261, 24.512], [0.925, 5.942, 16.214], [0.594, 7.604, 20.381], [7.374, 7.661, 22.504], [0.378, 6.408, 24.088], [0.373, 7.66, 22.504], [9.126, 7.702, 24.461], [4.946, 1.242, 17.641], [4.045, 7.771, 20.29], [5.628, 0.011, 24.511], [0.423, 2.422, 20.378], [5.452, 8.074, 18.299], [5.752, 5.888, 16.334], [9.769, 2.334, 15.512], [2.123, 7.701, 24.463], [2.175, 1.14, 19.992], [2.125, 9.072, 22.99], [7.378, 6.408, 24.087], [3.871, 7.66, 22.505], [3.948, 6.211, 18.525], [0.376, 1.158, 24.086], [0.376, 10.185, 22.698], [1.678, 10.32, 18.496], [5.477, 3.637, 20.903], [7.608, 4.994, 19.555], [6.006, 5.398, 11.703], [0.372, 2.409, 22.502], [2.144, 8.866, 20.852], [10.352, 1.055, 18.953], [6.043, 5.987, 18.463], [7.876, 6.925, 20.633], [9.126, 0.011, 24.512], [3.869, 2.409, 22.502], [7.121, 2.832, 20.024], [0.378, 4.937, 22.699], [2.127, 0.01, 24.512], [2.136, 3.597, 20.867], [5.623, 2.452, 24.457], [0.395, 3.991, 19.116], [3.841, 2.287, 20.479], [2.129, 5.26, 24.513], [3.876, 1.158, 24.086], [9.123, 2.452, 24.457], [3.876, 4.936, 22.698], [5.624, 7.702, 24.46], [9.126, 3.823, 22.986], [9.713, 6.028, 20.157], [7.377, 1.159, 24.084], [3.875, 10.185, 22.698], [3.569, 9.387, 18.79], [7.534, 0.96, 19.143], [5.625, 9.073, 22.987], [5.745, 10.209, 18.904], [7.371, 2.412, 22.501], [5.508, 9.119, 20.76], [8.26, 5.732, 15.26], [9.127, 5.261, 24.512], [9.181, 8.475, 20.918], [7.377, 4.938, 22.696], [3.527, 3.267, 18.659], [4.399, 5.109, 15.497], [10.117, 5.304, 14.88], [9.051, 3.18, 20.833], [1.064, 2.578, 15.855], [2.28, 4.991, 19.121], [8.828, 1.201, 17.647], [7.602, 3.873, 15.002], [8.716, 2.895, 14.097], [5.428, 1.199, 20.254], [7.881, 1.563, 13.342], [5.985, 3.684, 18.241], [4.304, 3.472, 16.137], [7.203, 9.903, 17.246], [2.256, 9.179, 16.74], [7.824, 6.329, 13.489], [1.234, 6.432, 18.176], [3.033, 6.237, 15.896], [1.482, 1.082, 16.727], [9.295, 5.815, 17.32], [9.289, 4.767, 18.812], [0.034, 7.796, 15.945], [0.897, 9.705, 15.356], [7.745, 7.736, 15.987], [3.881, 7.966, 17.007]]}, "structure_after_r2SCAN": {"cell_angstrom": [10.5, 10.5, 30.0], "elements": "Si O O Si Si O O O O Si O O O Si O Si O Si O O O O Si O Si Si Si Si O O Si O O O Si Si Si Si O O O O Si O O O Si O O O O O O O O Si O O O O O O O O O Si O Si O Si O Si O O O Hf O O Hf O Hf Hf Hf O O Hf Hf O Hf O O O Hf O Hf O O O O O Hf Hf O O Hf O Hf O O O O O O Hf Hf O O Hf O O O O O Hf O Hf O O O Hf O Hf O O O Hf Hf O O Hf O O O O Ge O O Ge Zr Zr O Ge O O O O O O O O O O O Ge O Zr O Zr", "tags": "011110101110101011011100011100110011010010000101001111111101111000100001212211212121211222211211112122212211112111122122121122222212211212112121111111111111111111111111", "positions_angstrom": [[6.169, 8.598, 8.868], [1.088, 9.957, 11.653], [9.698, 3.181, 10.065], [10.004, 9.898, 11.274], [6.875, 6.647, 12.168], [3.147, 6.063, 7.109], [3.338, 5.482, 11.193], [7.966, 6.501, 6.366], [5.394, 8.34, 10.26], [7.625, 10.568, 13.047], [0.809, 0.81, 13.911], [3.481, 0.656, 8.529], [4.325, 5.33, 13.683], [1.668, 5.991, 7.799], [6.375, 10.173, 12.077], [1.436, 3.488, 6.5], [3.717, 9.279, 12.005], [2.161, 8.897, 12.33], [7.749, 8.847, 9.06], [1.942, 3.018, 14.267], [4.963, 1.179, 10.543], [1.778, 7.438, 11.768], [9.06, 3.06, 6.846], [9.16, 4.525, 7.49], [2.323, 1.757, 8.717], [10.356, 3.756, 11.44], [4.531, 4.924, 12.127], [1.903, 6.147, 10.837], [2.502, 4.258, 5.487], [5.231, 5.897, 5.709], [8.687, 7.763, 9.802], [9.279, 3.921, 12.642], [0.892, 1.212, 9.238], [1.892, 6.64, 9.279], [5.284, 8.981, 11.761], [1.666, 1.897, 13.1], [6.396, 6.218, 6.853], [6.755, 9.232, 15.78], [6.425, 4.864, 7.79], [9.197, 1.808, 7.879], [7.276, 10.073, 14.531], [5.918, 7.503, 7.709], [6.14, 3.351, 7.213], [2.119, 2.193, 7.164], [5.834, 2.175, 8.283], [2.929, 2.703, 9.926], [3.899, 4.96, 6.136], [5.164, 8.974, 15.674], [10.445, 3.09, 5.905], [4.702, 3.563, 6.464], [1.941, 8.851, 13.924], [3.015, 1.393, 12.369], [0.674, 5.121, 11.137], [0.839, 2.575, 11.911], [5.813, 7.771, 12.689], [3.84, 2.15, 11.191], [4.574, 3.336, 11.957], [9.315, 0.584, 10.386], [7.493, 2.953, 6.331], [1.362, 4.22, 16.608], [7.838, 7.027, 10.941], [9.932, 8.518, 10.451], [9.672, 10.27, 16.555], [9.209, 6.753, 8.697], [0.376, 6.528, 6.879], [5.028, 0.92, 8.947], [9.018, 9.838, 12.583], [9.854, 1.72, 9.362], [5.696, 10.062, 8.447], [9.309, 6.097, 7.249], [1.32, 4.409, 7.86], [4.741, 3.08, 17.459], [7.388, 10.446, 22.561], [2.325, 6.602, 20.456], [2.134, 2.711, 24.326], [5.638, 4.082, 22.851], [5.765, 6.738, 20.295], [8.648, 3.359, 18.067], [3.89, 6.666, 23.954], [0.25, 9.042, 18.648], [2.137, 4.081, 22.853], [9.198, 8.412, 17.332], [9.137, 9.332, 22.854], [7.749, 7.651, 18.613], [5.64, 5.521, 24.377], [0.898, 6.126, 16.095], [0.594, 7.829, 20.266], [7.386, 7.92, 22.369], [0.39, 6.668, 23.954], [0.385, 7.92, 22.369], [9.137, 7.962, 24.327], [4.924, 1.474, 17.535], [4.065, 8.022, 20.16], [5.639, 0.271, 24.376], [0.448, 2.653, 20.249], [5.43, 8.291, 18.207], [5.764, 6.062, 16.223], [9.744, 2.49, 15.42], [2.134, 7.961, 24.329], [2.2, 1.4, 19.855], [2.137, 9.332, 22.855], [7.389, 6.667, 23.953], [3.882, 7.92, 22.37], [3.95, 6.435, 18.394], [0.388, 1.418, 23.951], [0.387, 10.445, 22.563], [1.655, 10.529, 18.418], [5.487, 3.89, 20.764], [7.607, 5.206, 19.451], [5.984, 5.411, 11.641], [0.384, 2.669, 22.367], [2.117, 9.132, 20.706], [10.35, 1.254, 18.871], [6.046, 6.193, 18.355], [7.876, 7.147, 20.518], [9.137, 0.27, 24.377], [3.881, 2.669, 22.368], [7.13, 3.056, 19.898], [0.389, 5.196, 22.564], [2.138, 0.27, 24.378], [2.158, 3.846, 20.743], [5.635, 2.712, 24.322], [0.422, 4.21, 18.99], [3.865, 2.538, 20.351], [2.14, 5.519, 24.378], [3.888, 1.418, 23.952], [9.135, 2.712, 24.323], [3.888, 5.196, 22.564], [5.635, 7.962, 24.325], [9.138, 4.083, 22.851], [9.717, 6.247, 20.056], [7.388, 1.419, 23.95], [3.887, 10.445, 22.564], [3.583, 9.615, 18.684], [7.532, 1.189, 19.01], [5.637, 9.333, 22.853], [5.735, 10.45, 18.768], [7.383, 2.672, 22.366], [5.528, 9.354, 20.639], [8.208, 5.845, 15.225], [9.139, 5.521, 24.377], [9.183, 8.704, 20.788], [7.388, 5.198, 22.561], [3.546, 3.528, 18.538], [4.385, 5.314, 15.396], [10.067, 5.486, 14.797], [9.073, 3.415, 20.697], [1.038, 2.749, 15.749], [2.299, 5.238, 19.018], [8.84, 1.412, 17.534], [7.567, 3.976, 14.931], [8.668, 3.005, 14.005], [5.441, 1.436, 20.136], [7.885, 1.661, 13.204], [5.998, 3.901, 18.105], [4.298, 3.675, 16.009], [7.168, 10.092, 17.145], [2.23, 9.388, 16.686], [7.76, 6.371, 13.45], [1.236, 6.637, 18.054], [3.03, 6.436, 15.808], [1.446, 1.266, 16.631], [9.3, 6.017, 17.233], [9.3, 4.966, 18.72], [0.022, 7.988, 15.857], [0.876, 9.856, 15.281], [7.729, 7.907, 15.896], [3.852, 8.177, 16.92]]}, "run_times": ["melt and quench of 2 cells with the learned potential PET-MAD, 64 runs (168 atoms): 2,109 to 6,136 s each on 4 vCPUs (AMD EPYC, Intel Xeon).", "r²SCAN relaxation, 128 runs (168 atoms): 109 to 1,569 s each on 16 vCPUs (AMD EPYC, Intel Xeon).", "HSE06 single point, 4 runs (168 atoms): 424 to 1,477 s each on 16 vCPUs (AMD EPYC, Intel Xeon)."]}